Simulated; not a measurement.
{"formula": "ScIr2Al", "space_group": "P4/mmm", "property": "orbital make-up of the electronic states", "method": {"name": "r²SCAN, with Löwdin's projections of the states", "program": "our DFT code", "known_error": "In our tests on 61 crystals, our DFT code and VASP agreed within 0.05 eV on a centre and 1 point on a share nine times in ten, but another choice of orbitals often changes a share by 10 to 60% of itself, and typically moves a centre by 0.1 eV, or by 0.3 for an early metal's d and 0.7 for a metal's p."}, "notes": ["Our DFT code projects the states on free atoms' orbitals, made orthogonal by Löwdin's method, and our own script averages over energy, so counts and shares are approximate.", "A shell's centre is the mean energy of the middle 80% of its filled states, over all its element's atoms, and its marks are the means around their 10% and 90% points. Its count includes its share of the bonds, so a formally empty shell has one too.", "Energies are from the Fermi level, and states are counted down to −12 eV, or −17 for Sc 3d and Al 3p. A shell may have gaps between its marks, so its centre is a mean and needn't be a level. Weight in a distant band can pull a mark far out, and the centre too.", "Densities of states are of both spins, and are converged to about 5%, except beside narrow peaks and in dips. Those at the Fermi level are averaged over about 0.1 eV, so beside a steep edge they take in its tail.", "The rest of the states lies in shells that aren't named, such as most elements' outer s, or in no orbital, as between the atoms. Most metals' empty p shells aren't projected on, so their neighbours' counts and shares take in part of that weight.", "The d shell of Sc is wide enough to take in part of the neighbours' states, so its weight in the filled states and at the Fermi level can be too high.", "These states are calculated without spin–orbit coupling, which would split Ir 5d."], "caution": "Some of these results are doubtful; see the notes after them.", "values": {"filled_shells": {"Sc 3d": {"electrons_per_atom": 1.9, "centre_eV": -3.52, "lower_mark_eV": -5.9, "upper_mark_eV": -1.0}, "Ir 5d": {"electrons_per_atom": 8.1, "centre_eV": -3.43, "lower_mark_eV": -5.3, "upper_mark_eV": -1.8}, "Al 3p": {"electrons_per_atom": 2.3, "centre_eV": -4.4, "lower_mark_eV": -7.4, "upper_mark_eV": -1.5}}, "states_at_the_fermi_level_per_eV_per_atom": 0.11, "mean_states_per_eV_per_atom_in_ranges_from_the_fermi_level": {"−1.5 to 0 eV": 0.26, "−0.3 to 0 eV": 0.071, "0 to 0.3 eV": 0.12, "0 to 1.5 eV": 0.41}, "shares_at_the_fermi_level_percent": {"Ir 5d": 71, "Al 3p": 11, "Sc 3d": 7, "the rest": 10}, "states_at_the_fermi_level_per_eV_per_atom_of_its_element": {"Sc 3d": 0.031, "Ir 5d": 0.15, "Al 3p": 0.047}}, "structure": {"cell": {"a": 4.346, "c": 3.155}, "sites": [["Sc", "1a", 0, 0, 0], ["Ir", "2e", 0, 0.5, 0.5], ["Al", "1c", 0.5, 0.5, 0]], "relaxed_in": "r²SCAN", "starting_structure": "a calculated one from the Open Quantum Materials Database"}, "ground_state": {"method": "r²SCAN", "program": "our DFT code", "energy_above_hull_meV_per_atom": 21, "magnetic_order": "none"}, "notes_on_the_results": {"notes": ["Averaged over about 0.1 eV, the curve that gives the ranges' means has 0.040 at its own Fermi level, so the figures at the Fermi level depend much on how the states are smeared and sampled.", "Within 1.5 eV of the Fermi level the density of states, per eV and atom and averaged over about 0.1 eV, is highest (0.85) at +0.80 eV. Within 1.5 eV of the Fermi level it is lowest (0.036) at −0.05 eV.", "The remaining notes are on the crystal's structure and ground state.", "The crystal lies 21 meV per atom above another structure of this formula, one from the Materials Project in space group Fm-3m."]}, "run_times": {"this_property": ["Our DFT code, r²SCAN single point with density of states (4 atoms, 704 k-points, 4,725-point k-mesh for the density of states): 17 s on 4 vCPUs (AMD EPYC)."]}}